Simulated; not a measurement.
{"formula": "Cs2KYbBr6", "space_group": "Fm-3m", "property": "orbital make-up of the electronic states", "method": {"name": "r²SCAN+rVV10, with Löwdin's projections of the states", "program": "our DFT code", "known_error": "In our tests on 61 crystals, our DFT code and VASP agreed within 0.05 eV on a centre and 1 point on a share nine times in ten, but another choice of orbitals often changes a share by 10 to 60% of itself, and typically moves a centre by 0.1 eV, or by 0.3 for an early metal's d and 0.7 for a metal's p."}, "notes": ["Our DFT code projects the states on free atoms' orbitals, made orthogonal by Löwdin's method, and our own script averages over energy, so counts and shares are approximate.", "A shell's centre is the mean energy of the middle 80% of its filled states, over all its element's atoms, and its marks are the means around their 10% and 90% points. Its count includes its share of the bonds, so a formally empty shell has one too.", "Energies are from the valence-band top, and states are counted down to −12 eV, or −17 for Cs 5p, K 3p, Yb 5d and Br 4p. A shell may have gaps between its marks, so its centre is a mean and needn't be a level. Weight in a distant band can pull a mark far out, and the centre too.", "The shares of the highest filled and the lowest empty state are means over any states that are degenerate with them. Those within 0.3 eV can differ, since a flatter band nearby can outweigh that state.", "The rest of the states lies in shells that aren't named, such as most elements' outer s, or in no orbital, as between the atoms. Most metals' empty p shells aren't projected on, so their neighbours' counts and shares take in part of that weight.", "The empty d shell of Cs isn't projected on, so the other atoms' shares take in part of that weight.", "The d shell of Yb is wide enough to take in part of the neighbours' states, so its weight in the filled states can be too high.", "These states are calculated without spin–orbit coupling, which would split Br 4p, Cs 5p and Yb 4f.", "The remaining notes are on the crystal's structure and ground state.", "r²SCAN binds trivalent Yb too weakly, by about 0.6 eV for each Yb atom beyond its usual error, and divalent YbCl₂ by 0.4, in our tests against measurement. It also puts Yb's filled 4f levels too high, which narrows the gap of a compound of divalent Yb or closes it.", "Beside the open 4f shell of trivalent Ce, Eu or Yb, the gap in r²SCAN+rVV10 usually opens at the 4f levels, and was 4 to 8 times too narrow in our tests on five oxides.", "r²SCAN+rVV10 can choose the wrong magnetic order, or give one to a crystal that really has none."], "caution": "The crystal's structure or ground state is in some doubt; see the notes after the results.", "values": {"filled_shells": {"Cs 5p": {"electrons_per_atom": 6.0, "centre_eV": -6.73, "lower_mark_eV": -6.8, "upper_mark_eV": -6.7}, "K 3p": {"electrons_per_atom": 6.0, "centre_eV": -11.49, "lower_mark_eV": -11.8, "upper_mark_eV": -11.5}, "Yb 5d": {"electrons_per_atom": 2.0, "centre_eV": null, "lower_mark_eV": null, "upper_mark_eV": -1.4}, "Yb 4f": {"electrons_per_atom": 13.2, "centre_eV": -1.59, "lower_mark_eV": -2.3, "upper_mark_eV": -0.7}, "Br 4p": {"electrons_per_atom": 5.5, "centre_eV": -1.01, "lower_mark_eV": -1.9, "upper_mark_eV": -0.2}}, "shares_within_0.3_eV_of_the_valence_band_top_percent": {"Br 4p": 93, "Yb 4f": 6, "the rest": 1}, "shares_within_0.3_eV_of_the_conduction_band_bottom_percent": {"Yb 4f": 81, "Br 4p": 19, "the rest": 1}, "shares_of_the_highest_filled_state_percent": {"Br 4p": 100}, "shares_of_the_lowest_empty_state_percent": {"Yb 4f": 84, "Br 4p": 15, "the rest": 1}}, "structure": {"cell": {"a": 11.562}, "sites": [["Cs", "8c", 0.25, 0.25, 0.25], ["K", "4a", 0, 0, 0], ["Yb", "4b", 0.5, 0.5, 0.5], ["Br", "24e", 0.2639, 0, 0]], "relaxed_in": "r²SCAN+rVV10", "starting_structure": "a guess, made by putting other elements into another crystal's structure, and relaxing or resizing it with learned potentials"}, "ground_state": {"method": "r²SCAN+rVV10", "program": "our DFT code", "energy_above_hull_meV_per_atom": 21, "magnetic_order": "antiferromagnetic", "kind_of_order_is_decided_in_this_method": false}, "notes_on_the_results": {"notes": ["Part of Yb 5d lies far down, among the s bands, which pull its lower mark down to −13.3 eV, and can pull its centre too, which comes out at −4.01 eV, so neither is given as a value.", "The highest energy at which Cs 5p holds most of the states is −6.67 eV, and the next band begins 3.60 eV above that. The highest energy at which K 3p holds most of the states is −11.47 eV, and the next band begins 4.65 eV above that.", "The remaining notes are on the crystal's structure and ground state.", "The magnetic order is undecided, since the lowest states are too close to rank with confidence. The spins lie 8.1 Å or more apart and hardly couple, so they would be paramagnetic at all but the lowest temperatures.", "A distortion to a lower symmetry strains the crystal by up to 0.9% and shifts atoms by up to 0.01 Å, which is averaged out in the structure that is given."]}, "run_times": {"this_property": ["Our DFT code, r²SCAN+rVV10 single point with density of states (20 atoms, 5×5×5 k-mesh, 9×9×9 k-mesh for the density of states, spin-polarised): 2.0 min on 16 vCPUs (Intel Xeon)."]}}